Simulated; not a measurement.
{"formula": "As2Se3", "space_group": "C2/m", "property": "a dopant's or impurity's charge states, levels and formation energy", "of": {"defect": "O on Se's site", "site": ["Se", "4i", 0.2728, 0, 0.3345]}, "series": ["Guests on Se's site in As2Se3 (C2/m)", "O on Se's site in different crystals"], "results": {"r²SCAN+rVV10": {"method": {"name": "r²SCAN+rVV10 supercell at one k-point, searched from several starting structures in PBEsol, corrected for its size, and set against HSE06's band edges, with the energies of the states that are stable or nearly so from a larger supercell of 100 atoms at four k-points", "program": "VASP 6.6.1 for the supercells and the alignment of the band edges, and our DFT code for the host's permittivities, gap in HSE06 and competing phases, with our own scripts for the search, the relaxations and the size correction", "known_error": "As it's run here, against 16 measured levels of s and p elements on a site (12 in Si or Ge), this method was 0.09 eV off on average, or 7% of the gap (34% at worst), where guessing mid-gap is 31% off. That passed our mark. It gave no value for 2 more. For impurities of all sorts it missed our pass mark in Ge, since it lacked over a fifth of the levels and it often mistook the change from one guest to another: 29 levels were 24% of the gap off on average, and mostly too high. The tests of the method as it's run here weren't blind: the calculation, and our rules for which values count, were refined after results on those cases had been seen, though nothing was fitted to them. Formation energies were checked only for 8 interstitial 3d metals in Si, and were 0.43 eV (16%) from measured ones on average, and mostly too low.", "formation_energies": "They are VASP's, all raised by 0.08 eV, which is our DFT code's difference from it on single points at a charge of 0, each with its own elements. That is because VASP's PAW files here are lighter."}, "values": {"host_band_gap_in_HSE06_eV": 1.06, "stable_charges": [0, -2], "transition_levels": [{"charges": "0/-2", "above_valence_band_eV": 0.67, "below_conduction_band_eV": 0.39}], "formation_energy_with_fermi_level_at_valence_band_top_eV": {"+2": 1.24, "0": 0.88, "-1": 1.9, "-2": 2.21}, "formation_energy_with_fermi_level_in_mid_gap_eV": 0.88, "growth_for_these_energies": {"favours_the_defect": "most", "chemical_potentials_from_elements_at_0_K_eV": {"O": -2.17, "Se": -0.2}, "in_equilibrium_with": ["solid As₂O₃ from the Materials Project"]}, "capture_of_a_carrier": {"check_of_the_relaxation_energy": {"method": "r²SCAN+rVV10 in VASP, on its own structures, corrected for each cell's size", "in_the_first_supercell_at_one_k_point_eV": 0.67, "in_100_atoms_with_four_k_points_eV": 0.43, "note": "If the defect's level is nearly degenerate, those four can hide a real Jahn–Teller distortion, and that cell's value may itself be too low."}, "doubt": "In r²SCAN+rVV10 a larger supercell with four k-points makes the relaxation energy 36% lower. If the defect's level is nearly degenerate, those four can hide a real Jahn–Teller distortion, and that cell's value may itself be too low. Neither cell's value is known to be right. This capture's own is the first cell's, so it and the distance, Huang–Rhys factor, barrier and emission that go with it can't be trusted. The zero-phonon line doesn't depend on it.", "charge_before": -1, "captures": "electron", "zero_phonon_line_eV": 0.75, "relaxation_energy_eV": 0.67, "mean_phonon_energy_meV": null, "huang_rhys_factor": null, "classical_barrier_to_nonradiative_capture_eV": null, "emission_peak_if_radiative_eV": null, "emission_width_at_300_K_eV": null}}, "bader_charges": {"method": "Bader's partition of r²SCAN+rVV10's density in our DFT code, on VASP's structures and spins, in units of e. They are usually much smaller than formal charges.", "by_the_cell's_charge": {"0": {"guest": -1.12, "atom_that_it_replaces": -0.42, "nearest_neighbours": [{"element": "As", "count": 1, "mean_charge": 1.07, "in_the_perfect_crystal": 0.54}]}, "−2": {"guest": -1.13, "atom_that_it_replaces": -0.42, "nearest_neighbours": [{"element": "As", "count": 1, "mean_charge": 1.06, "in_the_perfect_crystal": 0.54}]}}}, "second_code": {"method": "Our DFT code repeated the stable states in r²SCAN+rVV10 as single points on VASP's structures and spins, with its own PAW files and its own energies of the elements. It then searched each for a lower electronic state, with the spin free and the atoms held. The structures, the band edges, any change in a larger supercell and any hydrogen-like estimate are taken from the first calculation, so those aren't checked.", "levels_above_valence_band": {"(0/−2)": {"VASP_eV": 0.67, "dft_eV": 0.66, "difference_as_percent_of_the_gap": -0.5}}, "formation_energy_from_the_elements_in_mid_gap": {"VASP_eV": -1.17, "dft_eV": -1.09, "difference_as_percent": 7.1}, "search_by_charge": {"0": "It found no state more than 0.05 eV lower.", "−2": "It found no state more than 0.05 eV lower."}}}, "HSE06": {"method": {"name": "HSE06 supercell at one k-point, with the atoms relaxed from where r²SCAN+rVV10 left them after a search in PBEsol, and corrected for its size, with r²SCAN+rVV10's changes of energy in a larger supercell of 100 atoms at four k-points", "program": "Our DFT code, after the semilocal runs in VASP 6.6.1, with our own scripts for the search, the relaxations and the size correction", "known_error": "As it's run here, against 18 measured levels of s and p elements on a site (13 in Si or Ge), this method was 0.08 eV off on average, or 9% of the gap (36% at worst), and mostly too high, where guessing mid-gap is 32% off. That passed our mark. For impurities of all sorts it missed our pass mark in Ge, since it lacked over a fifth of the levels and it often mistook the change from one guest to another: 30 levels were 24% of the gap off on average, and mostly too high. The tests of the method as it's run here weren't blind: the calculation, and our rules for which values count, were refined after results on those cases had been seen, though nothing was fitted to them."}, "values": {"host_band_gap_eV": 1.02, "stable_charges": [0, -2], "transition_levels": [{"charges": "0/-2", "above_valence_band_eV": 0.68, "below_conduction_band_eV": 0.34}]}}, "DD-RSH-CAM": {"method": {"name": "DD-RSH-CAM supercell at one k-point, with the atoms relaxed from where r²SCAN+rVV10 left them after a search in PBEsol, and corrected for its size, with r²SCAN+rVV10's changes of energy in a larger supercell of 100 atoms at four k-points", "program": "Our DFT code, after the semilocal runs in VASP 6.6.1, with our own scripts for the search, the relaxations and the size correction", "known_error": "As it's run here, against 16 measured levels of s and p elements on a site (13 in Si or Ge), this method was 0.10 eV off on average, or 10% of the gap (42% at worst), and mostly too high, where guessing mid-gap is 31% off. That passed our mark. It gave no value for 2 more. For impurities of all sorts it missed our pass mark in Ge, since it lacked over a fifth of the levels and it often mistook the change from one guest to another: 30 levels were 23% of the gap off on average, and mostly too high. The tests of the method as it's run here weren't blind: the calculation, and our rules for which values count, were refined after results on those cases had been seen, though nothing was fitted to them."}, "values": {"host_band_gap_eV": 0.94, "stable_charges": [0, -2], "transition_levels": [{"charges": "0/-2", "above_valence_band_eV": 0.68, "below_conduction_band_eV": 0.26}]}}}, "formation_energy_from_the_elements_in_mid_gap": {"about": "The guest comes from its element at 0 K, and any atom that it replaces returns to its own, so no compound limits their chemical potentials. The Fermi level is in the middle of HSE06's gap, and each method has its own lowest charge there. The elements have r²SCAN's structures and magnetic orders in each method, but for weak moments and moves worth under 0.05 eV, and any change that r²SCAN found in a larger supercell is added in each. Unless it's noted otherwise, the r²SCAN and rev-vdW-DF2 values are VASP's, shifted by our DFT code's difference from it on single points in r²SCAN. The HSE06 value comes from the same code and supercells as its levels, with no dispersion forces. The rev-vdW-DF2 value comes from single points in VASP on r²SCAN's structures and spins, at each charge within 0.5 eV of the lowest in r²SCAN. HSE06's and rev-vdW-DF2's formation energies haven't been checked against measurements.", "r²SCAN+rVV10": {"program": "VASP, shifted towards our DFT code", "charge": 0, "energy_eV": -1.09}, "HSE06": {"program": "our DFT code", "charge": 0, "energy_eV": -0.98, "by_charge_with_fermi_level_at_valence_band_top_eV": {"0": -0.98, "−2": 0.38}}, "rev-vdW-DF2": {"program": "VASP, shifted towards our DFT code", "charge": 0, "energy_eV": -1.09}, "agreement": {"on_the_sign": "they agree", "spread_eV": 0.11, "spread_as_percent_of_the_mean_size": 10}}, "explaining_quantities": {"about": "These are for the first supercell, and the charges that came out stable, except those whose energy is only an estimate. Each functional relaxes from the last one's structure, and stops once it's predicted to gain under 8 meV more (16 in r²SCAN, after its first step), so distances may be a few hundredths of an Å off its own minimum, or still the last one's. One k-point can split bonds that should be equal, by as much as 6% for a soft centre in a narrow gap, and so a splitting of that size doesn't show a real distortion. A guest's move off its site may be false too. Orbitals are Kohn–Sham ones at the supercell's one k-point, which misses the band edges, and count from that functional's own valence-band top with no correction for the cell's charge, so they aren't transition levels. The nearest atoms needn't all be bonded.", "host_band_edges_on_r²SCAN+rVV10's_structure_with_the_mean_potentials_aligned": {"r²SCAN+rVV10": {"valence_band_top_eV": 0.0, "conduction_band_bottom_eV": 0.74}, "HSE06": {"valence_band_top_eV": -0.15, "conduction_band_bottom_eV": 0.91}}, "host_static_permittivity_in_r²SCAN_principal_values": [13.2, 77.5, 100.7], "r²SCAN+rVV10": {"moments_and_shares": "within VASP's atomic spheres", "nearest_atoms_of_the_replaced_atom_Å": {"As": [2.4, 2.76, 2.76]}, "by_charge": {"0": {"nearest_atoms_Å": {"As": [1.72, 2.49, 2.51]}, "guest_off_its_site_Å": 0.69, "largest_move_of_a_host_atom_Å": 0.19, "the_cell's_moment_μB": 0, "highest_filled_orbital": {"eV": -0.15, "percent_on_the_guest": 1}, "lowest_empty_orbital": {"eV": 1.05, "percent_on_the_guest": 0}}, "-2": {"nearest_atoms_Å": {"As": [1.7, 2.59, 2.65]}, "guest_off_its_site_Å": 0.64, "largest_move_of_a_host_atom_Å": 0.69, "the_cell's_moment_μB": 0, "highest_filled_orbital": {"eV": -0.09, "percent_on_the_guest": 1}, "lowest_empty_orbital": {"eV": 1.13, "percent_on_the_guest": 2}}}}, "HSE06": {"moments_and_shares": "Hirshfeld's and Voronoi's, in our DFT code", "nearest_atoms_of_the_replaced_atom_Å": {"As": [2.38, 2.75, 2.75]}, "by_charge": {"0": {"nearest_atoms_Å": {"As": [1.69, 2.5, 2.52]}, "guest_off_its_site_Å": 0.68, "largest_move_of_a_host_atom_Å": 0.19, "the_cell's_moment_μB": 0, "highest_filled_orbital": {"eV": -0.17, "percent_on_the_guest": 1}, "lowest_empty_orbital": {"eV": 1.42, "percent_on_the_guest": 1}}, "-2": {"nearest_atoms_Å": {"As": [1.66, 2.72, 2.73]}, "guest_off_its_site_Å": 0.65, "largest_move_of_a_host_atom_Å": 0.7, "the_cell's_moment_μB": 0, "highest_filled_orbital": {"eV": -0.16, "percent_on_the_guest": 1}, "lowest_empty_orbital": {"eV": 1.5, "percent_on_the_guest": 2}}}}, "DD-RSH-CAM": {"moments_and_shares": "Hirshfeld's and Voronoi's, in our DFT code", "nearest_atoms_of_the_replaced_atom_Å": {"As": [2.39, 2.76, 2.76]}, "by_charge": {"0": {"nearest_atoms_Å": {"As": [1.67, 2.49, 2.51]}, "guest_off_its_site_Å": 0.71, "largest_move_of_a_host_atom_Å": 0.19, "the_cell's_moment_μB": 0, "highest_filled_orbital": {"eV": -0.17, "percent_on_the_guest": 1}, "lowest_empty_orbital": {"eV": 1.34, "percent_on_the_guest": 1}}, "-2": {"nearest_atoms_Å": {"As": [1.66, 2.64, 2.68]}, "guest_off_its_site_Å": 0.69, "largest_move_of_a_host_atom_Å": 0.69, "the_cell's_moment_μB": 0, "highest_filled_orbital": {"percent_on_the_guest": 1}, "lowest_empty_orbital": {"eV": 1.41, "percent_on_the_guest": 2}}}}}, "structure": {"host": {"relaxed_in": "r²SCAN+rVV10", "relaxed_by": "our DFT code", "cell": {"a": 13.681, "b": 3.733, "c": 9.505, "beta": 94.74}, "sites": [["As", "4i", 0.1153, 0, 0.4327], ["As", "4i", 0.2954, 0, 0.8623], ["Se", "4i", 0.131, 0, 0.966], ["Se", "4i", 0.2728, 0, 0.3345], ["Se", "4i", 0.4666, 0, 0.7111]], "starting_structure": "a measured one from the Crystallography Open Database"}, "defect_in_r²SCAN+rVV10": {"supercell_vectors_Å": [[-0.808, 0.0, 9.471], [6.841, -9.333, 0.016], [6.841, 9.333, 0.016]], "the_16_nearest_atoms_from_the_guest_by_charge_Å": {"0": [["As", -1.46, 0.0, 0.9], ["As", -0.22, -1.81, -1.69], ["As", -0.21, 1.84, -1.7], ["Se", -2.6, -1.94, -0.38], ["Se", -2.59, 1.96, -0.37], ["Se", -1.03, 0.01, -3.32], ["As", 2.04, -1.83, 2.43], ["As", 2.05, 1.84, 2.42], ["Se", -0.2, -1.83, 3.24], ["Se", -0.19, 1.85, 3.23], ["Se", 0.64, -3.69, 0.22], ["Se", 0.64, 3.7, 0.22], ["Se", 2.22, -1.82, -2.7], ["Se", 2.22, 1.84, -2.7], ["As", -1.62, -3.74, 1.04], ["As", -1.61, 3.75, 1.04]], "-2": [["As", -1.47, -0.02, 0.86], ["As", -0.12, 1.86, -1.8], ["As", -0.13, -1.93, -1.81], ["As", 1.99, 1.23, 2.06], ["As", 1.98, -1.27, 2.05], ["Se", -2.63, 1.91, -0.43], ["Se", -2.61, -1.95, -0.42], ["Se", -0.92, -0.04, -3.48], ["Se", -0.07, 1.77, 3.17], ["Se", -0.08, -1.82, 3.16], ["Se", 0.59, 3.68, 0.13], ["Se", 0.61, -3.75, 0.13], ["Se", 2.27, 1.83, -2.73], ["Se", 2.28, -1.92, -2.76], ["As", -1.68, 3.68, 0.93], ["As", -1.65, -3.74, 0.95]]}}}, "notes": {"on all the methods": ["Charges from +2 to −2 were calculated, in a supercell of 50 atoms whose images lie 9.5 Å apart. There, at one mean-value k-point, away from Γ, VASP relaxed 139 defect structures with PBEsol, and then, with r²SCAN+rVV10, the best at each charge that the defect held. A relaxation stops, often at its first step in the second functional, once it is predicted to gain under 4 meV more in the first or 8 meV in the second (16 after its first step), and that gain is counted. One that runs out of steps may have up to 50 meV left. The size correction (after Kumagai and Oba) uses a static permittivity of 13 to 101 by axis. Of the structures in PBEsol, 48 began from random distortions on the reported site, at charges of +2, 0, −1 and −2, and 18 of these came to no usable end. Where PBEsol left other forms near the best there, the lowest few were relaxed in r²SCAN+rVV10 too. Last, six in PBEsol began from the best structure of a nearby charge. That stage, with its finds carried to nearby charges, lowered the first supercell's own state by 0.32 eV at +2, 0.17 eV at −1 and 0.34 eV at −2. Since the first supercell's size can decide between close structures, one more of them, at a charge of −2, was relaxed in r²SCAN+rVV10 in a larger one too. No clearly lower state came of that. Each of three sites of Se had its own search through the charges. The numbers here are for the site Se2, on which the defect costs least in r²SCAN+rVV10, to within 0.1 eV, in mid-gap.", "The levels on the other sites are only for information, and are from r²SCAN+rVV10's energies in the first supercell, counted from HSE06's valence-band top. On Se1 it costs 0.06 eV more in mid-gap, and has (0/−2) at 0.79 eV. On Se3 it costs 0.10 eV more in mid-gap, and has (0/−2) unsettled at 0.81 eV. So a lower state on another site may have been missed.", "An electron that might trap itself beside it wasn't sought.", "Only the nearest neighbours are listed, so longer bonds may be left out.", "An element's sites are numbered in the order in which the structure lists them.", "Every value leaves out spin–orbit coupling, which in r²SCAN+rVV10 hardly changes the host's gap.", "The host was relaxed with its symmetry kept. On a coarser k-mesh that both codes took, VASP's gap with the supercell's PAW files differs from our DFT code's in HSE06 by −0.013 eV (−1.2%), and in DD-RSH-CAM by +0.009 eV (+0.9%).", "DD-RSH-CAM's share of exact exchange comes from the electronic permittivity in r²SCAN, and wasn't made self-consistent. Fitted to the screening in the random-phase approximation on r²SCAN's bands, its inverse range is 1.22 Å⁻¹.", "The search can still miss a lower structure. In 91 settled defects of a random sample, twelve further random starting structures at each charge that they held lowered the least energy at some Fermi level by over 0.1 eV in 11, in r²SCAN's first supercell. The median of those falls was 0.4 eV (17% of the gap), and the largest 1.9 eV. Counting unstable charges too, 27 of 424 states fell by over 0.1 eV. This record's values include no such further random structures.", "At a charge of +2, −1 and −2, the stage with random starts replaced the search's earlier state, for a gain of under 0.5 eV. That earlier state may not have gone on to any larger supercell or hybrid, where it could be the lower. ", "To scale any error here, 0.1 eV is 9.4% of this crystal's gap in HSE06. The tests and other runs of ours that the methods' notes cite mostly used earlier builds of the programs."], "on r²SCAN+rVV10": ["Aligned by the mean electrostatic potential, HSE06's valence-band top lies 0.15 eV below r²SCAN+rVV10's, and its conduction-band bottom 0.17 eV above r²SCAN+rVV10's, whose gap is 0.74 eV with the supercell's settings. Unless it is said below, a deep level stays put while those edges move, so its depth changes by that edge's shift.", "With r²SCAN+rVV10, VASP also relaxed the states that are stable or nearly so in a larger supercell, of 100 atoms whose images lie 13.7 Å apart, and corrected them likewise. That changed their energies by +0.25 eV at +2, +0.03 eV at 0, +0.11 eV at −1 and +0.21 eV at −2. In that cell they and the perfect crystal were last relaxed with four k-points in place of one, which by itself changed their energies by up to 0.01 eV. The results include those changes, while the structures and the relaxation that follows a capture are the first cell's. Any other charge takes the change of the nearest one that was repeated. Counting from the valence-band top, the first cell alone gave (0/−2) at 0.58 eV.", "The level (0/−2) takes more than one electron at once (negative U), and there the charge −1 lies 0.36 eV higher. No positive state was found to be stable in the gap (though the crossing (+2/0) lies only 0.18 eV inside the valence band).", "At a charge of 0, it has 3 As at 1.72 to 2.51 Å, where Se had 3 As at 2.42 to 2.75 Å, and lies 0.7 Å off the site. At a charge of −2, it has 3 As at 1.70 to 2.65 Å, where Se had 3 As at 2.42 to 2.75 Å, and lies 0.6 Å off the site.", "At a charge of +2 it or the atoms near it can rearrange, but the best such structure that was found misses being stable by 0.36 eV where it comes nearest: it has 2 As at 1.78 to 1.94 Å, where Se had 3 As at 2.42 to 2.75 Å (of which 2 As are now 3.15 to 4.18 Å away), and lies 0.9 Å off the site, and 2 As atoms have moved 0.7 to 0.8 Å off their sites.", "At a charge of −1 the defect can capture an electron from the conduction-band bottom, which frees 0.75 eV. The atoms then rearrange, by 12.0 amu^½ Å in mass-weighted distance, and give 0.67 eV to phonons. Of that relaxation, 0.03 eV is the correction for the cell's size, mostly for the ions' polarisation beyond it. The motion and its forces are only those within the cell. An atom moves by 1.5 Å or more, even to the nearest copy of the final structure. Any error in HSE06's gap passes into these energies. So this capture's relaxation probably includes a step from one well to another, which one pair of parabolas doesn't describe, and no phonon energy, Huang–Rhys factor, barrier or width is given. This capture is at the level (−1/−2), 0.31 eV above the valence-band top and 0.75 eV below the conduction-band bottom. That isn't among the levels above, since the state at a charge of −1 misses being stable by 0.36 eV where it comes nearest. In that state, with one unpaired electron and 55% of the atoms' spin on one As and one Se, it has 2 As at 1.85 Å, where Se had 3 As at 2.42 to 2.75 Å (of which 3 As are now 3.57 to 3.70 Å away), and lies 1.1 Å off the site, and 3 As atoms have moved 0.6 to 0.7 Å off their sites. With the atoms held, the captured electron's level lies near its band as the supercell's own run has that, which needn't be at the edge from which these energies count. So it may be mixed with that band's states, which would weaken the forces, and the phonons' energy, the Huang–Rhys factor and any emission's width aren't settled. In our tests of an earlier version of this method in GaN, emission peaks were 0.15 to 0.9 eV too low, or 4 to 26% of its gap. In r²SCAN+rVV10 a larger supercell with four k-points makes the relaxation energy 36% lower. If the defect's level is nearly degenerate, those four can hide a real Jahn–Teller distortion, and that cell's value may itself be too low. Neither cell's value is known to be right. This capture's own is the first cell's, so it and the distance, Huang–Rhys factor, barrier and emission that go with it can't be trusted. The zero-phonon line doesn't depend on it.", "With the Fermi level at the valence-band top, the formation energy is 1.88 eV at a charge of +1. By these runs that charge is never stable, and in a larger cell the defect may not keep it.", "O₂ is taken as no richer than at 1000 K and 1 bar, and all else is at 0 K.", "The chemical potentials rest on energies at 0 K in r²SCAN+rVV10, by our DFT code, of the elements, the host and any competing phases, each relaxed within its symmetry and searched for lower magnetic states in small cells. Those phases were picked from lists of known and predicted crystals by earlier calculations and learned potentials' estimates, so one may have been missed. Unmeasured cells that seem to be only the host with a little of the guest weren't counted.", "The formation energy depends only on the difference between the two chemical potentials, and other pairs may give the same."], "on HSE06": ["Our DFT code then relaxed the perfect cell and five of the defect's structures in HSE06, on the same lattice but without dispersion forces. The perfect cell's atoms moved by up to 0.04 Å, which gained 0.10 eV, and the defect's structures were given the same moves beforehand. The valence-band top and the gap of 1.02 eV are HSE06's by our DFT code for the crystal's own cell, whose atoms were relaxed likewise, but on a k-mesh and with its symmetry kept. That narrowed the gap by 0.04 eV.", "At each structure's end our DFT code searched for a lower electronic state, with the net spin free. The atoms were held in that search, so it can miss a state that is lower only once they have moved. For the states that count it found none more than 0.03 eV lower.", "With r²SCAN+rVV10, VASP also relaxed the states that are stable or nearly so in a larger supercell, of 100 atoms whose images lie 13.7 Å apart, and corrected them likewise. That changed their energies by +0.25 eV at +2, +0.03 eV at 0, +0.11 eV at −1 and +0.21 eV at −2. In that cell they and the perfect crystal were last relaxed with four k-points in place of one, which by itself changed their energies by up to 0.01 eV. HSE06 wasn't run in that cell, and its energies at those charges are given the same changes. Any other charge takes the change of the nearest one that was repeated.", "As the Fermi level rises through the gap, the defect's charge goes from 0 to −2. (0/−2) lies 0.68 eV above the valence-band top and 0.34 eV below the conduction-band bottom. It takes more than one electron at once (negative U), and there the charge −1 lies 0.23 eV higher. No positive state was found to be stable in the gap (though +2 misses by only 0.01 eV).", "Counting from the valence-band top, the study from r²SCAN+rVV10's energies, in HSE06's gap of 1.06 eV on r²SCAN's structure, has (0/−2) at 0.67 eV.", "At a charge of 0, it has 3 As at 1.69 to 2.52 Å, where Se had 3 As at 2.40 to 2.74 Å, and lies 0.7 Å off the site. At a charge of −2, it has 3 As at 1.66 to 2.73 Å, where Se had 3 As at 2.40 to 2.74 Å, and lies 0.6 Å off the site, and 2 As atoms have moved 0.7 Å towards the defect's site.", "At a charge of +2 it can rearrange, but the best such structure that was found misses being stable by 0.01 eV where it comes nearest: it has 2 As at 1.79 to 1.87 Å, where Se had 3 As at 2.40 to 2.74 Å (of which 2 As are now 3.20 to 4.27 Å away), and lies 0.9 Å off the site, and 2 As atoms have moved 0.8 Å off their sites.", "The defect's own relaxation in HSE06 gained 0.09 eV at +2, 0.15 eV at +1, 0.03 eV at 0, 0.12 eV at −1 and 0.10 eV at −2.", "The following capture's numbers are only for information, and aren't settled, since one of its two states isn't counted as stable. At a charge of −1 the defect can capture an electron from the conduction-band bottom, which frees 0.57 eV. The atoms then rearrange, by 12.6 amu^½ Å in mass-weighted distance, and give 0.57 eV to phonons, so the emission peaks at 0.00 eV. Of that relaxation, 0.02 eV is the correction for the cell's size, mostly for the ions' polarisation beyond it. The motion and its forces are only those within the cell. An atom moves by 1.5 Å or more, even to the nearest copy of the final structure. Any error in HSE06's gap passes into these energies. So this capture's relaxation may include a step from one well to another, which one pair of parabolas doesn't describe, and no phonon energy, Huang–Rhys factor, barrier or width is given. This capture is at the level (−1/−2), 0.45 eV above the valence-band top and 0.57 eV below the conduction-band bottom. That isn't among the levels above, since the state at a charge of −1 misses being stable by 0.23 eV where it comes nearest. In that state, with one unpaired electron and 37% of the atoms' spin on one As, it has 2 As at 1.82 Å, where Se had 3 As at 2.40 to 2.74 Å (of which 3 As are now 3.63 to 3.68 Å away), and lies 1.1 Å off the site, and 3 As atoms have moved 0.6 to 0.8 Å off their sites."], "on DD-RSH-CAM": ["Our DFT code then relaxed the perfect cell and five of the defect's structures in DD-RSH-CAM, on the same lattice but without dispersion forces. The perfect cell's atoms moved by up to 0.04 Å, which gained 0.06 eV, and the defect's structures were given the same moves beforehand. The valence-band top and the gap of 0.94 eV are DD-RSH-CAM's by our DFT code for the crystal's own cell, whose atoms were relaxed likewise, but on a k-mesh and with its symmetry kept. That narrowed the gap by 0.02 eV. DD-RSH-CAM's share of exact exchange falls from 100% at short range to 6% at long range, which is the inverse of the crystal's electronic permittivity, and is half way between at 0.4 Å.", "At each structure's end our DFT code searched for a lower electronic state, with the net spin free. The atoms were held in that search, so it can miss a state that is lower only once they have moved. For the states that count it found none more than 0.03 eV lower.", "With r²SCAN+rVV10, VASP also relaxed the states that are stable or nearly so in a larger supercell, of 100 atoms whose images lie 13.7 Å apart, and corrected them likewise. That changed their energies by +0.25 eV at +2, +0.03 eV at 0, +0.11 eV at −1 and +0.21 eV at −2. In that cell they and the perfect crystal were last relaxed with four k-points in place of one, which by itself changed their energies by up to 0.01 eV. DD-RSH-CAM wasn't run in that cell, and its energies at those charges are given the same changes. Any other charge takes the change of the nearest one that was repeated.", "As the Fermi level rises through the gap, the defect's charge goes from 0 to −2. (0/−2) lies 0.68 eV above the valence-band top and 0.26 eV below the conduction-band bottom. It takes more than one electron at once (negative U), and there the charge −1 lies 0.20 eV higher. No positive state was found to be stable in the gap (though the crossing (+2/0) lies only 0.06 eV inside the valence band).", "Counting from the valence-band top, the study from r²SCAN+rVV10's energies, in HSE06's gap of 1.1 eV, has (0/−2) at 0.67 eV. That puts (0/−2) 0.39 eV below HSE06's conduction-band bottom.", "At a charge of 0, it has 3 As at 1.67 to 2.51 Å, where Se had 3 As at 2.41 to 2.75 Å, and lies 0.7 Å off the site. At a charge of −2, it has 3 As at 1.66 to 2.68 Å, where Se had 3 As at 2.41 to 2.75 Å, and lies 0.7 Å off the site.", "At a charge of +2 it can rearrange, but the best such structure that was found misses being stable by 0.12 eV where it comes nearest: it has 2 As at 1.76 to 1.88 Å, where Se had 3 As at 2.41 to 2.75 Å (of which 2 As are now 3.19 to 4.23 Å away), and lies 0.9 Å off the site, and 2 As atoms have moved 0.7 to 0.8 Å off their sites.", "The defect's own relaxation in DD-RSH-CAM gained 0.06 eV at +2, 0.07 eV at +1, 0.04 eV at 0, 0.06 eV at −1 and 0.05 eV at −2.", "The following capture's numbers are only for information, and aren't settled, since one of its two states isn't counted as stable. At a charge of −2 the defect can capture a hole from the valence-band top, which frees 0.48 eV. Its luminescence isn't settled, since with the atoms held the charge of −1 didn't stay on the defect, so these numbers are only for information. The atoms then rearrange, by 12.5 amu^½ Å in mass-weighted distance, and give 0.36 eV to phonons, so the emission peaks at 0.12 eV. Of that relaxation, 0.05 eV is the correction for the cell's size, mostly for the ions' polarisation beyond it. The motion and its forces are only those within the cell. An atom moves by 1.5 Å or more, even to the nearest copy of the final structure. By the forces that set off that motion, the phonons' mean energy is 6 meV, and so the Huang–Rhys factor is 64. That makes the band 0.11 eV wide at half its height in the cold, and 0.32 eV at 300 K. The two states' parabolas cross 0.01 eV up, which is the classical barrier to capture without light. Any error in DD-RSH-CAM's gap passes into these energies. This capture is at the level (−1/−2), 0.48 eV above the valence-band top and 0.46 eV below the conduction-band bottom. That isn't among the levels above, since the state at a charge of −1 misses being stable by 0.20 eV where it comes nearest. In that state, with one unpaired electron and 37% of the atoms' spin on one As, it has 2 As at 1.80 Å, where Se had 3 As at 2.41 to 2.75 Å (of which 3 As are now 3.63 to 3.75 Å away), and lies 1.1 Å off the site, and 3 As atoms have moved 0.6 to 0.8 Å off their sites.", "That near the conduction-band bottom, and at so high a charge, (0/−2) may not lie in the gap at all, given the error of the correction for the cell's size."]}, "run_times": ["HSE06 single point, with a search for lower states, in our DFT code, 2 runs (50 atoms): 514 to 1,119 s each on 8 vCPUs (Intel Xeon).", "HSE06 relaxation, with a search for lower states, in our DFT code, 7 runs (50 atoms): 401 to 3,133 s each on 8 vCPUs (AMD EPYC, Intel Xeon).", "HSE06 band edges of the host in our DFT code, 2 runs (10 atoms): 165 to 214 s each on 16 vCPUs (Intel Xeon).", "HSE06 relaxation of the host's own cell in our DFT code (10 atoms): 69 s on 8 vCPUs (AMD EPYC).", "DD-RSH-CAM single point, with a search for lower states, in our DFT code, 2 runs (50 atoms): 739 to 1,462 s each on 8 vCPUs (Intel Xeon).", "DD-RSH-CAM relaxation, with a search for lower states, in our DFT code, 6 runs (50 atoms): 825 to 3,558 s each on 8 vCPUs (AMD EPYC, Intel Xeon).", "DD-RSH-CAM band edges of the host in our DFT code, 2 runs (10 atoms): 135 to 154 s each on 16 vCPUs (Intel Xeon).", "DD-RSH-CAM relaxation of the host's own cell in our DFT code (10 atoms): 66 s on 8 vCPUs (AMD EPYC).", "HSE06 single point of a reference in our DFT code, 2 runs (2 to 3 atoms): 10 to 26 s each on 8 vCPUs (AMD EPYC).", "r²SCAN+rVV10 single point, with a search for lower states, in our DFT code, 3 runs (50 atoms): 46 to 177 s each on 8 vCPUs (AMD EPYC, Intel Xeon).", "r²SCAN+rVV10 single point of a reference in our DFT code, 2 runs (2 to 3 atoms): 4 to 19 s each on 8 vCPUs (AMD EPYC)."]}